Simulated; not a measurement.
{"formula": "Nb2IrSi2", "space_group": "C2/m", "property": "orbital make-up of the electronic states", "method": {"name": "r²SCAN, with Löwdin's projections of the states", "program": "our DFT code", "known_error": "In our tests on 61 crystals, our DFT code and VASP agreed within 0.05 eV on a centre and 1 point on a share nine times in ten, but another choice of orbitals often changes a share by 10 to 60% of itself, and typically moves a centre by 0.1 eV, or by 0.3 for an early metal's d and 0.7 for a metal's p."}, "notes": ["Our DFT code projects the states on free atoms' orbitals, made orthogonal by Löwdin's method, and our own script averages over energy, so counts and shares are approximate.", "A shell's centre is the mean energy of the middle 80% of its filled states, over all its element's atoms, and its marks are the means around their 10% and 90% points. Its count includes its share of the bonds, so a formally empty shell has one too.", "Energies are from the Fermi level, and states are counted down to −12 eV, or −17 for Nb 4d and Si 3p. A shell may have gaps between its marks, so its centre is a mean and needn't be a level. Weight in a distant band can pull a mark far out, and the centre too.", "Densities of states are of both spins, and are converged to about 5%, except beside narrow peaks and in dips. Those at the Fermi level are averaged over about 0.1 eV, so beside a steep edge they take in its tail.", "The rest of the states lies in shells that aren't named, such as most elements' outer s, or in no orbital, as between the atoms. Most metals' empty p shells aren't projected on, so their neighbours' counts and shares take in part of that weight.", "These states are calculated without spin–orbit coupling, which would split Ir 5d."], "values": {"filled_shells": {"Nb 4d": {"electrons_per_atom": 4.3, "centre_eV": -2.69, "lower_mark_eV": -6.6, "upper_mark_eV": -0.5}, "Ir 5d": {"electrons_per_atom": 8.1, "centre_eV": -4.01, "lower_mark_eV": -6.6, "upper_mark_eV": -1.4}, "Si 3p": {"electrons_per_atom": 2.8, "centre_eV": -4.54, "lower_mark_eV": -7.8, "upper_mark_eV": -1.8}}, "states_at_the_fermi_level_per_eV_per_atom": 0.36, "mean_states_per_eV_per_atom_in_ranges_from_the_fermi_level": {"−1.5 to 0 eV": 0.53, "−0.3 to 0 eV": 0.53, "0 to 0.3 eV": 0.35, "0 to 1.5 eV": 0.59}, "shares_at_the_fermi_level_percent": {"Nb 4d": 66, "Ir 5d": 19, "Si 3p": 8, "the rest": 6}, "states_at_the_fermi_level_per_eV_per_atom_of_its_element": {"Nb 4d": 0.6, "Ir 5d": 0.35, "Si 3p": 0.076}}, "structure": {"cell": {"a": 10.043, "b": 3.79, "c": 9.169, "beta": 119}, "sites": [["Nb", "4i", 0.021, 0, 0.1834], ["Nb", "4i", 0.188, 0, 0.5992], ["Ir", "4i", 0.2865, 0, 0.1365], ["Si", "4i", 0.3664, 0, 0.9303], ["Si", "4i", 0.4733, 0, 0.614]], "relaxed_in": "r²SCAN", "starting_structure": "a calculated one from the Alexandria database"}, "ground_state": {"method": "r²SCAN", "program": "our DFT code", "energy_above_hull_meV_per_atom": 88, "magnetic_order": "none"}, "notes_on_the_results": {"notes": ["Within 1.5 eV of the Fermi level the density of states, per eV and atom and averaged over about 0.1 eV, is highest (0.82) at +1.15 eV. Within 1.5 eV of the Fermi level it is lowest (0.33) at +0.10 eV."]}, "run_times": {"this_property": ["Our DFT code, r²SCAN single point with density of states (10 atoms, 10×10×10 k-mesh, 19×19×19 k-mesh for the density of states): 77 s on 16 vCPUs (AMD EPYC)."]}}